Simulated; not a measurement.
{"formula": "BaAg2SnSe4", "space_group": "I222", "property": "Seebeck coefficient against doping and temperature", "of": {"carriers": "holes"}, "method": {"name": "Boltzmann equation at a constant relaxation time, on HSE06's bands with spin–orbit coupling, as our own script fitted them to its levels and r²SCAN's", "program": "The DFT code and BoltzTraP2 26.3.1", "known_error": "In our tests on 16 doped crystals with gaps under 1 eV in r²SCAN, it missed 66 measured coefficients by 20 μV/K in the median, and nine in ten by under 70."}, "notes": ["BoltzTraP2 interpolated the bands from 154 k-points that symmetry leaves distinct, and misses further points near the edges by about 1 meV.", "Each mass is that of one parabolic band with as many holes and the same conductivity or Seebeck coefficient.", "The values without an axis are for grains of all orientations side by side.", "While one sign of carrier conducts, the coefficient depends on how the relaxation time changes with energy, and not on its length. The second set of values has scattering in proportion to the density of states, which in doped crystals missed measurements by more, nearly always falling short, and sometimes had the wrong sign.", "The highest power factor is sought among the dopings of 10¹⁷ to 10²¹ per cm³ that give the coefficient the carriers' own sign, and leave the Fermi level within 0.5 eV of the gap.", "Doping only moves the Fermi level in the static crystal's bands, which is crude at 10²¹ per cm³. Phonon drag and polarons are left out, and whether the crystal can be so doped or so heated isn't calculated.", "The remaining notes are on the crystal's structure and ground state.", "r²SCAN+rVV10 puts Cu's and Ag's filled d levels too high, so such a compound's gap is typically 0.6 to 1.1 eV too narrow, and can close."], "caution": "Some of these results are doubtful; see the notes after them.", "values": {"net_doping_per_cm3": [1e+18, 1e+19, 1e+20, 1e+21], "seebeck_coefficient_microvolt_per_K": {"300 K": [368, 181, 54, null], "600 K": [459, 265, 102, null], "900 K": [498, 318, 142, null]}, "seebeck_coefficient_with_scattering_by_density_of_states_microvolt_per_K": {"300 K": [316, 138, 29, null], "600 K": [406, 215, 62, null], "900 K": [438, 263, 92, null]}, "seebeck_coefficient_by_axis_microvolt_per_K": {"a": {"300 K": [368, 181, 54, null], "600 K": [459, 265, 102, null], "900 K": [493, 318, 142, null]}, "b": {"300 K": [368, 181, 54, null], "600 K": [459, 265, 102, null], "900 K": [504, 318, 141, null]}, "c": {"300 K": [367, 180, 54, null], "600 K": [458, 264, 102, null], "900 K": [495, 318, 142, null]}}, "conductivity_over_relaxation_time_1e18_per_ohm_m_s": {"300 K": [0.078, 0.77, 7.0, null], "600 K": [0.074, 0.73, 6.8, null], "900 K": [0.072, 0.7, 6.5, null]}, "conductivity_over_relaxation_time_by_axis_1e18_per_ohm_m_s": {"a": {"300 K": [0.087, 0.85, 7.7, null], "600 K": [0.082, 0.81, 7.5, null], "900 K": [0.08, 0.77, 7.2, null]}, "b": {"300 K": [0.11, 1.0, 9.5, null], "600 K": [0.1, 0.99, 9.2, null], "900 K": [0.097, 0.94, 8.8, null]}, "c": {"300 K": [0.042, 0.42, 3.7, null], "600 K": [0.04, 0.39, 3.6, null], "900 K": [0.038, 0.37, 3.5, null]}}, "undoped_seebeck_coefficient_microvolt_per_K": {"600 K": -98, "900 K": -23}, "undoped_seebeck_coefficient_with_scattering_by_density_of_states_microvolt_per_K": {"600 K": -264, "900 K": -109}, "undoped_seebeck_coefficient_by_axis_microvolt_per_K": {"a": {"600 K": -238, "900 K": -135}, "b": {"600 K": 109, "900 K": 150}, "c": {"600 K": -167, "900 K": -92}}, "undoped_conductivity_over_relaxation_time_1e18_per_ohm_m_s": {"600 K": 0.00047, "900 K": 0.015}, "undoped_conductivity_over_relaxation_time_by_axis_1e18_per_ohm_m_s": {"a": {"600 K": 0.00062, "900 K": 0.019}, "b": {"600 K": 0.00051, "900 K": 0.016}, "c": {"600 K": 0.00027, "900 K": 0.0087}}, "undoped_carriers_of_each_sign_per_cm3": {"600 K": 2800000000000000.0, "900 K": 1e+17}, "fermi_level_below_the_valence_band_top_eV": {"300 K": [-0.04, 0.03, 0.19, null], "600 K": [-0.15, -0.02, 0.18, null], "900 K": [-0.27, -0.08, 0.16, null]}, "conductivity_mass_in_electron_masses": {"300 K": [0.36, 0.37, 0.4, null], "600 K": [0.38, 0.38, 0.42, null], "900 K": [0.4, 0.4, 0.43, null]}, "seebeck_mass_in_electron_masses": {"300 K": [0.37, 0.38, 0.39, null], "600 K": [0.38, 0.38, 0.4, null], "900 K": [0.39, 0.39, 0.4, null]}, "highest_power_factor_over_relaxation_time_1e10_W_per_m_K2_s": {"300 K": 2.7, "600 K": 7.3, "900 K": 13}, "doping_at_that_power_factor_per_cm3": {"300 K": 2e+19, "600 K": 6e+19, "900 K": 1e+20}, "seebeck_coefficient_at_that_power_factor_microvolt_per_K": {"300 K": 130, "600 K": 136, "900 K": 137}, "gap_of_these_bands_eV": 0.88}, "structure": {"cell": {"a": 7.14, "b": 7.463, "c": 8.339}, "sites": [["Ag", "4i", 0, 0, 0.3208], ["Ba", "2b", 0.5, 0, 0], ["Sn", "2d", 0, 0.5, 0], ["Se", "8k", 0.205, 0.3019, 0.1738]], "relaxed_in": "r²SCAN+rVV10", "starting_structure": "a measured one from the Crystallography Open Database"}, "ground_state": {"method": "r²SCAN+rVV10", "program": "dft", "energy_above_hull_meV_per_atom": 0, "magnetic_order": "none"}, "notes_on_the_results": {"notes": ["The bands are r²SCAN's, corrected by a fit to HSE06's own levels at 36 k-points. Near the edges the fit misses a point that is left out of it by about 2 meV, on average.", "The bands have a gap of 0.88 eV, against a gap of 0.42 eV in r²SCAN with spin–orbit coupling. HSE06 was made self-consistent on a thin k-mesh, which can widen a narrow gap by about 0.05 eV.", "Within 0.3 eV of their top, the valence bands have maxima at the zone-boundary point k = (0, 0, 1) (one valley). Here k is in the reciprocal axes of the conventional cell. Valleys with a barrier of under 15 meV between them count as one.", "The undoped crystal's own electrons and holes change the coefficient by 10 μV/K or more up to 10¹⁸ per cm³ at 900 K, and the second set's often at heavier doping and lower temperature too. Those values hang on the gap, and on giving electrons and holes the same relaxation time.", "The undoped values hang on the gap, and the coefficient above all on the assumption that electrons and holes have the same relaxation time. At 600 K they hold only for a perfect crystal, since a real one's defects can outnumber so few carriers. At 300 K the gap is too wide for the sums to give them.", "A null Seebeck coefficient at one doping is where the Fermi level would lie over 0.5 eV beyond the gap, which wasn't calculated."]}, "run_times": {"this_property": ["r²SCAN single point, 2 runs (8 atoms): 7 s (45 k-points) and 13 s (192 k-points) on 4 vCPUs (AMD EPYC).", "r²SCAN single point with band energies, 2 runs (8 atoms, 108 k-points): 13 s (bands at 8 k-points) and 33 s (bands at 95 k-points) on 4 vCPUs (AMD EPYC).", "r²SCAN+SOC single point with band energies, 8 runs (8 atoms, 96 k-points): from 14 s (bands at 6 k-points) to 42 s (bands at 74 k-points) on 16 vCPUs (AMD EPYC), summing to 3.3 min.", "Gaussian-process model of a hybrid's correction to the bands, 3 runs: 1 s each on 4 vCPUs (Intel Xeon), summing to 3 s.", "HSE06+SOC single point with band energies, 2 runs (8 atoms, 16 k-points, light settings): 3.8 min (bands at 12 k-points) and 4.4 min (bands at 18 k-points) on 16 vCPUs (AMD EPYC).", "BoltzTraP2, band interpolation and Boltzmann transport (8 atoms, 4 bands, 154 irreducible k-points): 6 s on 4 vCPUs (Intel Xeon).", "BoltzTraP2, band interpolation and search for valleys (8 atoms, 4 bands, 154 irreducible k-points): 9 s on 4 vCPUs (Intel Xeon).", "Together these used 3.2 vCPU-hours."]}}